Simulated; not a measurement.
{"formula": "C6H3O3NI2", "space_group": "P-1", "property": "relaxed structure and formation energy", "method": {"name": "r²SCAN+rVV10", "program": "dft", "known_error": "On molecular and organic crystals with hydrogen in our tests, none with a Hubbard U, it put 14 formation energies 0.1 eV per atom below their measured enthalpies, and made volumes 5% too small, on average. Its competing phases and elements may have used any of our builds. Put on one zero, their energies agreed within 0.13 meV per atom in nine of ten, but about one magnetic run in fifty ended in another state."}, "notes": ["A learned potential took the relaxation's first steps, and DFT finished it. No distortion of lower symmetry was looked for, except any that an order of spins or orbitals brings, so the crystal may be unstable against one.", "The values with spin–orbit coupling rest on a further run, with no atom moved. All the others leave it out.", "The hull is built from a list of measured and predicted phases of these elements, in the same method. Most of those were relaxed by a learned potential and then loosely by DFT, which in a few left the potential's cell as it was.", "The formation energy leaves out zero-point energy, which matters with so much hydrogen.", "The cohesive energy is relative to free atoms, and not to free molecules.", "An organic compound can lie far above the hull and still keep, since its bonds change only over high barriers.", "A label such as C1 counts that element's sites, in the structure's order.", "The formation energy is relative to graphite, H₂ molecules, O₂ molecules, N₂ molecules and solid I₂.", "Our list of phases has no other structure of this formula, so none was compared."], "caution": "Some of these results are doubtful; see the notes after them.", "structure": {"cell": {"a": 7.855, "b": 7.985, "c": 7.985, "alpha": 70.82, "beta": 68.48, "gamma": 68.12}, "sites": [["C", "2i", 0.0304, 0.1618, 0.1158], ["C", "2i", 0.0452, 0.246, 0.9276], ["C", "2i", 0.1638, 1.0003, 0.1701], ["C", "2i", 0.2038, 0.1633, 0.7952], ["C", "2i", 0.3163, 0.922, 0.0344], ["C", "2i", 0.3392, 0.0028, 0.8474], ["H", "2i", 0.1505, 0.9338, 0.3143], ["H", "2i", 0.1866, 0.5529, 0.0294], ["H", "2i", 0.4603, 0.9392, 0.7455], ["O", "2i", 0.0838, 0.6027, 0.1311], ["O", "2i", 0.4133, 0.3191, 0.033], ["O", "2i", 0.4303, 0.6789, 0.2549], ["N", "2i", 0.4531, 0.7495, 0.0898], ["I", "2i", 0.2035, 0.7176, 0.6865], ["I", "2i", 0.23, 0.2781, 0.5148]], "relaxed_in": "r²SCAN+rVV10", "before_relaxation": {"source": "a measured one from the Crystallography Open Database", "space_group": "P-1", "cell": {"a": 7.975, "b": 8.095, "c": 8.139, "alpha": 69.31, "beta": 66.66, "gamma": 67.35}, "sites": [["C", "2i", 0.0299, 0.1621, 0.1157], ["C", "2i", 0.0432, 0.2437, 0.9283], ["C", "2i", 0.1658, 0.9995, 0.1682], ["C", "2i", 0.1996, 0.1617, 0.7961], ["C", "2i", 0.312, 0.9243, 0.0341], ["C", "2i", 0.3368, 0.0026, 0.8455], ["H", "2i", 0.1558, 0.9433, 0.2946], ["H", "2i", 0.1626, 0.5572, 0.0414], ["H", "2i", 0.4436, 0.9484, 0.7551], ["O", "2i", 0.0878, 0.605, 0.1302], ["O", "2i", 0.418, 0.3178, 0.0346], ["O", "2i", 0.4327, 0.684, 0.2517], ["N", "2i", 0.4522, 0.7518, 0.0873], ["I", "2i", 0.2, 0.7182, 0.685], ["I", "2i", 0.2254, 0.2771, 0.5176]]}}, "values": {"formation_energy_eV_per_atom": -0.088, "energy_above_hull_meV_per_atom": 482, "cohesive_energy_eV_per_atom": 4.72, "band_gap_eV": 1.85, "gap_is_direct": false, "least_direct_gap_eV": 1.9, "density_g_per_cm3": 3.08, "volume_Å3_per_atom": 14.05, "magnetic_order": "none", "formation_energy_with_spin_orbit_eV_per_atom": -0.085, "band_gap_with_spin_orbit_eV": 1.77, "least_direct_gap_with_spin_orbit_eV": 1.82, "dimensions_of_bonding": 0, "is_polar": false, "nearest_neighbours_Å": {"H–O": 0.98, "C–H": 1.08, "O–N": 1.23, "C–O": 1.33, "C–C": 1.38, "C–I": 2.08}, "neighbours": {"C1 and C4": "2 C at 1.38 to 1.41 Å (121° apart) and 1 I at 2.08 to 2.09 Å", "C2": "1 O at 1.33 Å and 2 C at 1.41 Å", "C3 and C6": "1 H at 1.08 Å and 2 C at 1.38 to 1.39 Å (C–C–C 118 to 119°)", "C5": "2 C at 1.39 Å and 1 N at 1.45 Å", "H1 and H3": "1 C at 1.08 Å", "H2": "1 O at 0.98 Å, facing 1 O at 2.04 Å (O–H···O 131°)", "O1": "1 H at 0.98 Å and 1 C at 1.33 Å", "O2 and O3": "1 N at 1.23 to 1.24 Å", "N": "2 O at 1.23 and 1.24 Å (124° apart) and 1 C at 1.45 Å", "I1 and I2": "1 C at 2.08 to 2.09 Å"}, "lowest_mixture_of_other_formulas": [{"formula": "NH4I3", "space_group": "Pnma", "share_of_atoms": 0.333, "formation_energy_eV_per_atom": -0.387, "structure_is_from": "the Materials Project"}, {"formula": "CO2", "space_group": "Pa-3", "share_of_atoms": 0.3, "formation_energy_eV_per_atom": -1.384, "structure_is_from": "the Materials Project"}, {"formula": "C", "share_of_atoms": 0.3}, {"formula": "NH4I", "space_group": "P4/nmm", "share_of_atoms": 0.05, "formation_energy_eV_per_atom": -0.499, "structure_is_from": "the Materials Project"}, {"formula": "N2", "space_group": "P4_2/mnm", "share_of_atoms": 0.017, "formation_energy_eV_per_atom": -0.047, "structure_is_from": "the Materials Project"}], "energy_above_that_mixture_meV_per_atom": 482}, "measured": ["The calculation began from the structure of COD 2012907 (doi:10.1107/S0108270102010776).", "Measured: volume 14.42 Å³/atom (120 K, diffraction)."], "notes_on_the_results": {"notes": ["The strongest bonds, judged by their lengths, form separate C₆H₃O₃NI₂ groups, and the shortest contact between those is H–O at 2.04 Å. Between atoms other than H it is O–O at 2.78 Å.", "No moments survive from a start with parallel spins.", "The band gap is indirect, from Γ to a point near k = (0.5, 0.37, 0.1). The least direct gap lies at a point near k = (0.05, −0.04, 0.11). Here k is in the reciprocal axes of the conventional cell.", "In our tests on crystals of molecules, so narrow a gap in r²SCAN+rVV10 was typically 25 to 40% narrower than HSE06's, which may itself be too narrow."]}, "run_times": {"relaxation_and_ground_state": ["The learned potential PET-MAD, first guess at the structure, which DFT may not use (30 atoms): 21 s on 4 vCPUs (AMD EPYC).", "r²SCAN+rVV10 single point, 2 runs (30 atoms, 3×3×3 k-mesh): 8 s and 28 s (spin-polarised) on 16 vCPUs (Intel Xeon).", "r²SCAN+rVV10 relaxation, 3 runs (30 atoms): from 9 s (3×3×3 k-mesh, 2 steps) to 36 s (96 k-points, 2 steps) on 16 vCPUs (Intel Xeon), summing to 79 s.", "r²SCAN+rVV10 single point with band energies, 3 runs (30 atoms, 3×3×3 k-mesh): from 10 s (bands at 15 k-points) to 32 s (bands at 124 k-points) on 16 vCPUs (Intel Xeon), summing to 55 s.", "r²SCAN+rVV10+SOC single point with band energies (30 atoms, 3×3×3 k-mesh, bands at 16 k-points): 53 s on 16 vCPUs (Intel Xeon).", "Together these used 61 vCPU-minutes."]}}